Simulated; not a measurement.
{"formula": "SrRuPdAs2", "space_group": "I-4m2", "property": "magnetic ground state among collinear orders", "method": {"name": "r²SCAN", "program": "dft", "known_error": "On metals with no moment on V to Ni or in an f shell in our tests, it told rightly whether a magnet has a net moment or is an antiferromagnet in 4 of 7, gave moments to 7 of 18 that have no magnetic order, and made weak magnets' moments several times too large. Its competing phases and elements may have used any of our builds. Put on one zero, their energies agreed within 0.13 meV per atom in nine of ten, but about one magnetic run in fifty ended in another state."}, "notes": ["The moments are spins alone, and a site's is that within a sphere whose radius is about 0.4 of its atom's shortest bond.", "The polarisation is averaged over about 0.1 eV."], "caution": "Some of these results are doubtful; see the notes after them.", "values": {"magnetic_order": "ferromagnetic", "kind_of_order_is_decided_in_this_method": false, "net_moment_μB_per_formula_unit": 0.12, "magnetisation_T": 0.014, "site_moments_μB": {"Ru": 0.08}, "spin_polarisation_at_fermi_level_percent": 14, "list_of_orders": [{"order": "parallel spins (0.3 μB on Ru)", "energy_meV_per_magnetic_atom": 0}, {"order": "spins opposed in none of the Ru–Ru pairs at 4.10 Å and all at 6.71 Å (0.2 μB on Ru)", "energy_meV_per_magnetic_atom": 1.9}, {"order": "spins opposed in all of the Ru–Ru pairs at 4.10 Å and half at 6.71 Å (0.2 μB on Ru)", "energy_meV_per_magnetic_atom": 3.6}, {"order": "no moments", "energy_meV_per_magnetic_atom": 3.9}]}, "structure": {"cell": {"a": 4.067, "c": 12.284}, "sites": [["Sr", "2a", 0, 0, 0], ["Ru", "2c", 0, 0.5, 0.25], ["Pd", "2d", 0, 0.5, 0.75], ["As", "4e", 0, 0, 0.364]], "relaxed_in": "r²SCAN", "starting_structure": "a calculated one from the Alexandria database"}, "ground_state": {"method": "r²SCAN", "program": "dft", "energy_above_hull_meV_per_atom": 99}, "notes_on_the_results": {"notes": ["By their coarse meshes of k-points, the list's energies can be several meV off.", "The magnetic order is undecided, since the lowest states are too close to rank with confidence. The values are for one of them. DFT often gives a metal weak moments that the real one lacks, so this one's may not be real.", "This is the lowest state found from five collinear starts. The list's distances and energies, per Ru, are from rougher runs with fewer k-points, on the structure to which parallel spins first relaxed. With the two compared states relaxed and with the full k-points, the best other state lies 0.1 meV per Ru higher."]}}